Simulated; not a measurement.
{"formula": "CaAuBi", "space_group": "F-43m", "property": "dilute substitutional solute", "of": {"solute": "Hf"}, "method": {"name": "r²SCAN+rVV10 supercell, relaxed in a fixed cell and corrected for its strain", "program": "dft", "known_error": "In pure non-magnetic metals, plain r²SCAN missed 22 measured heats of solution by 0.13 eV on average and up to 0.5, 32 changes of volume by 0.6 Å³ and up to 3.8, with transition metals' the worst, and 18 bindings with a vacancy by 0.07 eV and up to 0.2, and all three heats at saturation were 0.3 to 0.7 eV too high; no compound was checked."}, "notes": ["One atom of Hf took the place of one of Ca or Bi or Au in a supercell of 48 atoms that repeats every 11.9 Å, and the atoms were relaxed in the fixed cell. Each of three unlike sites was calculated.", "The values leave out spin–orbit coupling."], "caution": "The crystal's structure or ground state is in some doubt; see the notes after the results.", "values": {"replaces": "Ca", "heat_of_solution_from_its_element_eV": 0.2, "chemical_potential_of_the_replaced_atom_for_that_heat_from_its_element_eV": -2.34, "heat_of_solution_at_saturation_eV": 1.51, "change_of_volume_Å3_per_solute_atom": -4.1}, "structure": {"cell": {"a": 6.866}, "sites": [["Ca", "4a", 0, 0, 0], ["Au", "4c", 0.25, 0.25, 0.25], ["Bi", "4b", 0.5, 0.5, 0.5]], "relaxed_in": "r²SCAN+rVV10", "starting_structure": "a measured one from the Crystallography Open Database"}, "ground_state": {"method": "r²SCAN+rVV10", "program": "dft", "energy_above_hull_meV_per_atom": 0, "magnetic_order": "none"}, "notes_on_the_results": {"notes": ["Its heat of solution on Ca is 0.20 eV, counted from hcp Hf (space group P6_3/mmc). That is for the growth of the host that favours the solute most, with a chemical potential, counted from the element at 0 K, of −2.34 eV for Ca, in equilibrium with elemental Bi and solid CaAu₄Bi from the Materials Project. The heat would be 1.16 eV on Bi and 2.85 eV on Au, in the growth that favours each. So those differences needn't be site preferences. The Hf prefers the site of Ca to that of Bi by 1.53 eV where the host is grown poorest in Ca, the site of Ca to that of Bi by 0.09 eV where it is poorest in Bi, and the site of Ca to that of Bi by 0.96 eV where it is poorest in Au. At saturation the heat on Ca is 1.51 eV, with chemical potentials, counted from the elements at 0 K, of −0.80 eV for Hf and −1.83 eV for Ca, in equilibrium with solid HfAu₂ from the Materials Project and solid CaBi₂ from the Materials Project. The higher the heat at saturation, the less dissolves.", "With the Hf on Ca, relaxing moves the nearest atoms: 4 Au by 0.21 Å inwards; 6 Bi by 0.01 Å outwards. The Hf stays on the site, and as nearest neighbours has 4 Au at 2.77 Å and 6 Bi at 3.44 Å. By the cell's stress and the host's bulk modulus, each atom of Hf would shrink the crystal by 4.1 Å³, or 15% of a mean atom's volume. This state has no moments, and no run started with one on the solute.", "On Bi the Hf would change the volume by +5.6 Å³, and has 4 Au at 2.66 Å and 6 Ca at 3.52 Å. On Au it would change the volume by +22.9 Å³, and has 4 Bi at 2.85 Å and 4 Ca at 3.21 Å.", "No site between the atoms was calculated. Each cell was relaxed again after the Hf had been pushed 0.3 Å off its place, so that no symmetry could hold it. That gained no more than 0.02 eV. A lower form may still have been missed. Zero-point motion and the entropy of vibrations are left out.", "The remaining notes are on the crystal's structure and ground state.", "Learned potentials relaxed some other structures of this formula and put them higher, and DFT didn't calculate them, so one may still be lower."]}, "run_times": {"this_property": ["Choice of a supercell: 4 s on 16 vCPUs (AMD EPYC).", "r²SCAN+rVV10 single point, 3 runs (3 atoms, 2,000 k-points): 8 to 9 s each on 4 vCPUs (AMD EPYC), summing to 25 s.", "r²SCAN+rVV10 single point, 3 runs (48 atoms, 5×5×5 k-mesh): 41 to 51 s each on 16 vCPUs (AMD EPYC), summing to 2.3 min.", "r²SCAN+rVV10 relaxation in a fixed cell, 9 runs (48 atoms, 3×3×3 k-mesh): from 25 s (3 steps) to 2.4 min (5 steps) on 16 vCPUs (AMD EPYC), summing to 10 min.", "Together these used 3.4 vCPU-hours.", "Its runs, timed or not, include those on the perfect crystal, but not any shared ones behind its elements' energies and its competing phases."]}}